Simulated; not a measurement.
{"formula": "NaTlSiO4", "space_group": "Pnma", "property": "refractive index and optical absorption", "method": {"name": "r²SCAN by independent particles, moved to HSE06's gap, without excitons, local fields, phonons or spin–orbit coupling", "program": "dft", "known_error": "In our tests on 54 crystals with direct gaps over 1.2 eV, it missed the refractive index measured below the gap by 3% on average, while Abbe numbers were about a quarter too high, and absorption near the edge was often only half the measured."}, "notes": ["If p, d or f levels of Tl form a band edge, spin–orbit coupling mixes them, which can brighten a weak or forbidden transition, though not one that parity forbids, and can shrink the spread between polarisations.", "The onsets share the error of HSE06's gap. In our tests on 150 semiconductors to which it gave 1 to 4 eV, HSE06 missed the measured gap by 0.3 eV on average, and was up to about 1 eV too narrow in ionic ones.", "The remaining notes are on the crystal's structure and ground state.", "The gap in r²SCAN is typically 20 to 30% too narrow, by our tests."], "values": {"refractive_index_at_long_wavelengths": 1.85, "electronic_permittivity": 3.43, "refractive_index_at_589_nm": 1.9, "refractive_index_at_589_nm_by_polarisation": {"along a": 1.93, "along b": 1.94, "along c": 1.85}, "birefringence_at_long_wavelengths": 0.068, "birefringence_at_589_nm": 0.089, "abbe_number": 21, "onset_of_direct_absorption_at_1_per_μm_eV": 3.45, "onset_above_band_gap_eV": 0.55, "onset_of_direct_absorption_at_10_per_μm_eV": 4.31, "direct_absorption_at_589_nm_per_μm": 0, "efficiency_of_an_ideal_solar_cell_0.5_μm_thick_by_direct_absorption_percent": 1.3}, "structure": {"cell": {"a": 10.813, "b": 6.501, "c": 5.125}, "sites": [["Na", "4a", 0, 0, 0], ["Tl", "4c", 0.2177, 0.25, 0.4785], ["Si", "4c", 0.3996, 0.25, 0.9368], ["O", "4c", 0.0411, 0.25, 0.675], ["O", "4c", 0.3932, 0.25, 0.252], ["O", "8d", 0.1713, 0.5548, 0.293]], "relaxed_in": "r²SCAN", "starting_structure": "a guess, made by putting other elements into another crystal's structure, and relaxing or resizing it with learned potentials"}, "ground_state": {"method": "r²SCAN", "program": "dft", "energy_above_hull_meV_per_atom": 0, "magnetic_order": "none"}, "notes_on_the_results": {"notes": ["Every transition is moved up by 0.98 eV, which makes the least direct gap 2.96 eV, as in HSE06. The band gap in HSE06 is 2.90 eV, and without phonons nothing is absorbed between the two.", "The transition across r²SCAN's least direct gap, at Γ, is forbidden or nearly so: its Kane energy 2|p|²/m is under 0.01 eV. The first transition at that point whose mean Kane energy is 1 eV or more lies 1.24 eV higher.", "Direct absorption that is under 1 per μm, but can still matter in a thick piece, begins at the least direct gap of 2.96 eV.", "Some polarisation reaches 1 per μm at 3.41 eV, and at 3.92 eV all of them do, a spread of 0.50 eV. By axis, it is first reached at 3.50 eV along a, 3.41 eV along b and 3.92 eV along c.", "Up to 10 eV, the mean ε₂, smoothed by 0.1 eV, has peaks of 3.5 at 5.3 eV and 2.4 at 8.9 eV.", "Sunlight (AM1.5G) offers 2.4 mA/cm² above the band gap of 2.90 eV, of which a film 500 nm thick on a mirror, with no reflection at its front, absorbs 0.5 by direct transitions. With only the radiative loss of a perfect absorber with that gap, a film's efficiency would be 1.3%."]}, "run_times": {"this_property": ["HSE06 single point (28 atoms, 32 k-points): 47 s on 16 vCPUs (Intel Xeon).", "r²SCAN single point with independent-particle optics (28 atoms, 48 k-points, 24-point k-mesh for the optics, 180 bands, k·p interpolation between the k-points): 2.1 min on 4 vCPUs (Intel Xeon).", "r²SCAN single point with independent-particle optics (28 atoms, 48 k-points, 1 k-point for the optics, 39 empty bands): 34 s on 4 vCPUs (Intel Xeon).", "Together these used 23 vCPU-minutes."]}}